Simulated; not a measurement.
{"formula": "CsLuMnS3", "space_group": "Cmcm", "property": "magnetic ordering temperature, exchange couplings and magnons", "method": {"name": "r²SCAN linear response, with a classical Monte Carlo", "program": "The DFT code and UppASD 6.0.2", "known_error": "On insulators it came within a fifth of the measured ordering temperature for 10 of 16 in our first test, but within a quarter for only 3 of 11 in a second, where it gave 0.5 to 5 times the measured one."}, "notes": ["The spins are turned slightly, with all the electrons free to relax, and the energy is mapped on E = −Σ J e·e over pairs of unit vectors, so a positive J favours parallel spins.", "The magnons are from linear spin-wave theory without anisotropy.", "The response is on a k-mesh of 45 points, with 252 empty bands and a smearing of 0.05 eV.", "The Curie–Weiss temperature is much rougher than an ordering temperature, and can have the wrong sign where couplings compete.", "A coupling's neighbours are the number of such pairs that an atom of its first site has, on average.", "With the same couplings, quantum spins S would have mean-field and Curie–Weiss temperatures (S + 1)/S times as large as these classical ones.", "For Cr, Mn, Fe and Ni, r²SCAN's couplings are about 1.1 to 1.7 times too strong (judging by Alaei et al., arXiv:2504.15764). Classical spins order too low, which partly hides that in the temperature.", "The remaining notes are on the crystal's structure and ground state.", "Without a U, the gap in r²SCAN+rVV10 of a compound with moments on an open d shell can be several times too narrow.", "r²SCAN+rVV10 can choose the wrong magnetic order, or give one to a crystal that really has none."], "caution": "Some of these results are doubtful; see the notes after them.", "values": {"neel_temperature_K": 132, "mean_field_temperature_K": 324, "curie_weiss_temperature_K": -408, "model_keeps_the_order": true, "magnon_bandwidth_meV": 39, "fastest_magnon_speed_km_per_s": 24, "slowest_magnon_speed_km_per_s": 0.7, "mean_spins_with_what_they_induce_μB": {"Mn": 4.87}, "chief_couplings": [{"pair": "Mn–Mn", "distance_Å": 3.95, "neighbours": 2, "spins": "opposed", "J_meV": -31.2}, {"pair": "Mn–Mn", "distance_Å": 5.37, "neighbours": 2, "spins": "parallel", "J_meV": -5.6}, {"pair": "Mn–Mn", "distance_Å": 6.67, "neighbours": 4, "spins": "opposed", "J_meV": -8.0}, {"pair": "Mn–Mn", "distance_Å": 8.47, "neighbours": 4, "spins": "half opposed", "J_meV": -0.14}]}, "structure": {"cell": {"a": 3.949, "b": 15.287, "c": 10.434}, "sites": [["Cs", "4c", 0, 0.2627, 0.25], ["Lu", "4a", 0, 0, 0], ["Mn", "4c", 0, 0.5415, 0.25], ["S", "4c", 0, 0.9516, 0.25], ["S", "8f", 0, 0.3853, 0.5526]], "relaxed_in": "r²SCAN+rVV10", "starting_structure": "a calculated one, made by putting other elements into a structure from the Materials Project or the Crystallography Open Database and relaxing it with the learned potential PET-OMat"}, "ground_state": {"method": "r²SCAN+rVV10", "program": "dft", "energy_above_hull_meV_per_atom": 3, "magnetic_order": "antiferromagnetic"}, "notes_on_the_results": {"notes": ["In this calculation it is an insulator.", "All of one atom's couplings add up to: Mn +83.8 meV. In such a sum each counts as positive where it favours this order. The model fades them out between 7 and 14 Å, and each sum is of the faded ones, though the chief couplings are given whole. In the model, parallel spins lie 95 meV per spin above this order, with the structure held.", "In the model this order is stable against every small turn, so no spiral, canting or other order lies lower.", "In one direction its order has next to no stiffness, since its layers or chains are hardly coupled or since couplings cancel, and a lone layer or chain of such spins never quite orders. So the Monte Carlo's figure is only an estimate: the temperature at which the order spreads across the finite sample that was simulated, or across one of its layers. Whether and where the real crystal orders would depend on its anisotropy and on quantum fluctuations, which are left out."]}, "run_times": {"this_property": ["r²SCAN single point (24 atoms, 24 k-points, spin-polarised, light settings): 15 s on 16 vCPUs (Intel Xeon).", "r²SCAN single point with exchange couplings (24 atoms, 45 k-points, spin-polarised): 13 min on 16 vCPUs (Intel Xeon).", "UppASD, classical Heisenberg Monte Carlo temperature scan with the model's ground state and spin waves (4 spins and 140 couplings per cell, supercells of some thousands of spins): 24 s on 16 vCPUs (Intel Xeon).", "Together these used 3.5 vCPU-hours."]}}